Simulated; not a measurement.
{"formula": "Rb2AgVS4", "space_group": "Fddd", "property": "lattice thermal conductivity", "of": {"temperature_K": 600}, "method": {"name": "the phonons' Boltzmann equation with three-phonon, four-phonon and isotope scattering, and wave-like tunnelling between branches, on forces from r²SCAN+rVV10", "program": "The DFT code, phono3py 4.13 and FourPhonon 1.3, with our own scripts for the force constants", "known_error": "In our tests near 300 K, some in PBEsol, crystals that were too anharmonic for this method or had imaginary modes came out at 0.3 to 4 times the measured value."}, "notes": ["Wavevectors q are in the reciprocal axes of the conventional cell.", "The remaining notes are on the crystal's structure and ground state.", "r²SCAN+rVV10 puts Cu's and Ag's filled d levels too high, so such a compound's gap is typically 0.6 to 1.1 eV too narrow, and can close."], "caution": "Some of these results are doubtful; see the notes after them.", "structure": {"origin_choice": 2, "cell": {"a": 5.784, "b": 13.261, "c": 22.892}, "sites": [["Rb", "16g", 0.125, 0.125, 0.4439], ["Ag", "8a", 0.125, 0.125, 0.125], ["V", "8b", 0.125, 0.125, 0.625], ["S", "32h", 0.0796, 0.2773, 0.9309]], "relaxed_in": "r²SCAN+rVV10", "starting_structure": "a measured one from the Crystallography Open Database"}, "values": {"conductivity_W_per_m_K": null}, "ground_state": {"method": "r²SCAN+rVV10", "program": "dft", "energy_above_hull_meV_per_atom": 0, "magnetic_order": "none"}, "notes_on_the_results": {"notes": ["The conductivity isn't settled, since at 600 K the calculated widths of its phonons are on average 18.5% of their frequencies, counting none as over 100%, and we trust this perturbation theory only up to 8%. Without four-phonon scattering, whose calculated rates are unsure once they are so high, the mean width would be 10.8%. The fitted force constants give no imaginary phonon.", "The solution itself came to 0.32 W/(m K), as a mean over directions. That and the figures below may be far off, and count as no values. In our tests, crystals that were too anharmonic mostly came out at 0.4 to 0.9 times their measured conductivities, but CuI at 4 times. The force constants were fitted to the forces in 86 randomly displaced supercells, with Born charges found by perturbation theory with r²SCAN.", "By direction, the solution came to 0.37 W/(m K) along a, 0.28 along b and 0.30 along c.", "The heat capacity is 1.47 MJ/(m³ K). In displacements as large as classical thermal motion's, the cubic forces are 29% of the harmonic ones. The strongest bonds set that figure, which says little of a loosely held atom. Over all the modes, most of which carry little heat, the phonons' widths are on average 18.5% of their frequencies, and would be 10.8% without four-phonon scattering. Four-phonon collisions make 39% of the scattering of those that carry the heat.", "Half of the heat is carried by phonons below 27 cm⁻¹, and nine tenths below 100, in a spectrum that reaches 481 and whose widest gap runs from 294 to 402. Half is carried by free paths of over 2.0 nm, in modes that hold 0.66% of the heat capacity. Half is carried by phonons that are faster than 1.5 km/s, and half by those that live longer than 1.5 ps. These medians follow whichever modes still carry the heat, so more scattering can raise them.", "By frequency, in steps of 20 cm⁻¹ from zero, the shares of the heat are 38, 26, 10, 9, 7 and 5%, with 5% above 120. By branch, counted from the lowest at each wavevector, the first 6 carry 20, 14, 3, 23, 4 and 2%, and the other 42 together 33%.", "These are the 8 modes with the largest shares of the heat on this mesh of 540 wavevectors, each with its number of equivalent wavevectors, its frequency, speed and lifetime, and their joint share: branch 4 at q = (0, 1/5, 0), ×2, 15 cm⁻¹, 2.9 km/s, 16 ps, 5.9%; branch 4 at q = (0, 0, 1/3), ×2, 14 cm⁻¹, 2.9 km/s, 12 ps, 4.2%; branch 2 at q = (1/9, 0, 1/3), ×4, 15 cm⁻¹, 2.1 km/s, 7.8 ps, 3.3%; branch 4 at q = (1/9, 0, 0), ×2, 27 cm⁻¹, 3.9 km/s, 3.0 ps, 2.9%; branch 1 at q = (1/9, 0, 0), ×2, 9 cm⁻¹, 1.5 km/s, 19 ps, 2.7%; branch 1 at q = (1/9, 1/5, 0), ×4, 12 cm⁻¹, 1.6 km/s, 9.7 ps, 2.4%; branch 4 at q = (1/9, 0, 1/3), ×4, 27 cm⁻¹, 3.0 km/s, 2.7 ps, 2.3%; branch 1 at q = (0, 1/5, 1/3), ×4, 11 cm⁻¹, 1.6 km/s, 10 ps, 2.0%. The modes nearest Γ also stand for the longer waves that the mesh misses, so their shares, and those of the lowest frequencies, depend on the mesh. The four-phonon rates are sampled at random, so the lifetime and share of a mode that is scattered mostly that way can be far off.", "It would be 39% higher without four-phonon scattering, the same with one isotope of each element, and 1% higher by relaxation times. Tunnelling between modes gives 61% of it, or 0.19 W/(m K), which is left out of the shares of the heat above. Our own correction for the longest sound waves, which phono3py's mesh samples poorly, gives 6% of the conductivity. In grains of 100 nm, whose walls scatter every phonon, it is 0.31 W/(m K), or 97% as much. That includes 0.19 W/(m K) of tunnelling, which was calculated again with the walls' scattering added to the modes' widths. Of the heat in those grains, tunnelling aside, half is carried below 30 cm⁻¹ and nine tenths below 102, and the lowest three branches carry 37%. With tunnelling, the conductivity within such a grain is 0.36 W/(m K) along a, 0.27 along b and 0.29 along c. Tunnelling isn't calculated again for the mean values without four-phonon scattering and with one isotope of each element, but is held at 0.19 W/(m K).", "By the fitted force constants, the lowest optical mode at Γ is 7 cm⁻¹, with 79% of its kinetic energy on Rb and 20% on S; and the lowest mode of the waves that double the cell, at the zone-boundary point q = (0, 0, 1), is 15 cm⁻¹, with 40% of its kinetic energy on Rb, 27% on S, 22% on Ag and 11% on V. Under 40 cm⁻¹ the fit can be off by tens of cm⁻¹, and can hide a weak instability. A mode can be low because its atoms are heavy, so these shares needn't show which atom is held most loosely.", "At 600 K its phonons are strongly damped. Heat then also shifts their frequencies, which is left out, and can change the value by a third or more.", "In its harmonic spectrum, by frozen waves, a mode at Γ or on the zone's boundary is too soft, beside the calculation's noise, to be sure of its frequency or that it's real."]}, "run_times": {"this_property": ["Drawing of randomly displaced supercells: 2 s on 4 vCPUs (AMD EPYC).", "r²SCAN+rVV10 single point, 90 runs: from 12 s (48 atoms, 6 k-points) to 78 s (80 atoms, 6 k-points) on 16 vCPUs, summing to 34 min.", "r²SCAN DFPT permittivity and Born charges with their ground state (16 atoms, 40 k-points, further k-points of its own for the field's response): 15 s on 16 vCPUs (AMD EPYC).", "phono3py and FourPhonon, phonon Boltzmann transport with three-phonon scattering and randomly sampled four-phonon processes, after a fit of force constants to given forces (16 atoms, 540 three-phonon q-points): 4.3 min on 16 vCPUs (Intel Xeon).", "Together these used 10 vCPU-hours."]}}